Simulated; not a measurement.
{"formula": "MgAu4Zn2Sn", "space_group": "R-3m", "property": "orbital make-up of the electronic states", "method": {"name": "r²SCAN, with Löwdin's projections of the states", "program": "our DFT code", "known_error": "In our tests on 61 crystals, our DFT code and VASP agreed within 0.05 eV on a centre and 1 point on a share nine times in ten, but another choice of orbitals often changes a share by 10 to 60% of itself, and typically moves a centre by 0.1 eV, or by 0.3 for an early metal's d and 0.7 for a metal's p."}, "notes": ["Our DFT code projects the states on free atoms' orbitals, made orthogonal by Löwdin's method, and our own script averages over energy, so counts and shares are approximate.", "A shell's centre is the mean energy of the middle 80% of its filled states, over all its element's atoms, and its marks are the means around their 10% and 90% points. Its count includes its share of the bonds, so a formally empty shell has one too.", "In our tests against measurement (in arXiv:1505.05245 and arXiv:2007.11150), r²SCAN put the d states of Zn and Cd 1.6 to 3.2 eV too high.", "Energies are from the Fermi level, and states are counted down to −12 eV, or −17 for Zn 3d, Sn 5s and Sn 5p. A shell may have gaps between its marks, so its centre is a mean and needn't be a level. Weight in a distant band can pull a mark far out, and the centre too.", "Densities of states are of both spins, and are converged to about 5%, except beside narrow peaks and in dips. Those at the Fermi level are averaged over about 0.1 eV, so beside a steep edge they take in its tail.", "These states are calculated without spin–orbit coupling, which would split Au 5d and Sn 5p."], "caution": "Some of these results are doubtful; see the notes after them.", "values": {"filled_shells": {"Au 5d": {"electrons_per_atom": 9.8, "centre_eV": -5.02, "lower_mark_eV": -6.6, "upper_mark_eV": -3.7}, "Zn 3d": {"electrons_per_atom": 10.0, "centre_eV": -7.83, "lower_mark_eV": -8.1, "upper_mark_eV": -6.8}, "Sn 5s": {"electrons_per_atom": 1.8, "centre_eV": -7.11, "lower_mark_eV": -9.7, "upper_mark_eV": -1.6}, "Sn 5p": {"electrons_per_atom": 3.0, "centre_eV": -3.48, "lower_mark_eV": -7.0, "upper_mark_eV": -0.6}}, "states_at_the_fermi_level_per_eV_per_atom": 0.3, "mean_states_per_eV_per_atom_in_ranges_from_the_fermi_level": {"−1.5 to 0 eV": 0.3, "−0.3 to 0 eV": 0.29, "0 to 0.3 eV": 0.3, "0 to 1.5 eV": 0.29}, "shares_at_the_fermi_level_percent": {"Sn 5p": 22, "Au 5d": 11, "Sn 5s": 3, "the rest": 63}, "states_at_the_fermi_level_per_eV_per_atom_of_its_element": {"Au 5d": 0.07, "Zn 3d": 0.006, "Sn 5s": 0.077, "Sn 5p": 0.53}}, "structure": {"cell": {"a": 4.467, "c": 25.126}, "sites": [["Mg", "3a", 0, 0, 0], ["Au", "6c", 0, 0, 0.1113], ["Au", "6c", 0, 0, 0.3797], ["Zn", "6c", 0, 0, 0.267], ["Sn", "3b", 0, 0, 0.5]], "relaxed_in": "r²SCAN", "starting_structure": "a calculated one from the Alexandria database"}, "ground_state": {"method": "r²SCAN", "program": "our DFT code", "energy_above_hull_meV_per_atom": 84, "magnetic_order": "none"}, "notes_on_the_results": {"notes": ["Within 1.5 eV of the Fermi level the density of states, per eV and atom and averaged over about 0.1 eV, is highest (0.31) at +0.70 eV. Within 1.5 eV of the Fermi level it is lowest (0.28) at −1.40 eV.", "The rest of the states lies in shells that aren't named, such as most elements' outer s, or in no orbital, as between the atoms. At the Fermi level it is so large that the named shells are a poor description. Most metals' empty p shells aren't projected on, so their neighbours' counts and shares take in part of that weight."]}, "run_times": {"this_property": ["Our DFT code, r²SCAN single point with density of states (8 atoms, 9×9×9 k-mesh, 17×17×17 k-mesh for the density of states): 26 s on 16 vCPUs (AMD EPYC)."]}}